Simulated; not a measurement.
{"formula": "K2Si4O9", "space_group": "P6_3/m", "property": "relaxed structure and ground state", "method": {"name": "revPBE+D3", "program": "dft", "in_general": "The crystal is relaxed with density functional theory in a plane-wave PAW code, using revPBE+D3, with spin. That is revPBE, a GGA functional, with the D3(BJ) correction for dispersion forces. DFT starts from a learned potential's guess (PET-MAD or PET-OMat) where that lies near the starting structure, and from the starting structure too where the guess goes far. A few collinear magnetic orders are tried wherever a moment survives, and the relaxation keeps the starting symmetry unless such an order lowers it. All this is at 0 K, for perfectly ordered crystals, without zero-point energy, spin–orbit coupling or a Hubbard U."}, "values": {"volume_Å3_per_atom": 12.19, "density_g_per_cm3": 3.04, "formation_energy_eV_per_atom": -2.616, "band_gap_eV": 4.96, "least_direct_gap_eV": 5.26, "magnetic_order": "none"}, "structure": {"cell": {"a": 6.634, "c": 9.596}, "sites": [["K", "4f", "1/3", "2/3", 0.0574], ["Si", "2b", 0, 0, 0], ["Si", "6h", 0.3645, 0.1298, 0.25], ["O", "6h", 0.4881, 0.4176, 0.25], ["O", "12i", 0.0182, 0.7866, 0.6057]], "relaxed_in": "revPBE+D3", "starting_structure": "a measured one from the Crystallography Open Database", "before_relaxation": {"space_group": "P6_3/m", "cell": {"a": 6.612, "c": 9.51}, "sites": [["K", "4f", "1/3", "2/3", 0.0578], ["Si", "2b", 0, 0, 0], ["Si", "6h", 0.3653, 0.1319, 0.25], ["O", "6h", 0.4915, 0.4181, 0.25], ["O", "12i", 0.023, 0.7909, 0.6061]]}}, "measured": ["Measured at an unlisted temperature: a = 6.612 Å and c = 9.510 Å (Swanson and Prewitt, American Mineralogist 68, 581, 1983; COD 9000877). That crystal was made under high pressure. The relaxed volume is 1.6% larger. In the measured cell, the relaxed fractional coordinates put every atom within 0.03 Å of its measured place."], "notes_on_the_results": {"notes": ["Relaxed K₂Si₄O₉: space group P6_3/m, 30 atoms in the primitive cell, 12.19 Å³ per atom, 3.04 g/cm³", "Neighbours: K has 12 O at 2.77 to 3.33 Å. Si1 has 6 O at 1.79 Å [SiO₆ octahedron]. Si2 has 4 O (2 at 1.61, 1 at 1.66 and 1 at 1.68 Å) [SiO₄ tetrahedron, angles 103 to 119°]. O1 has 2 Si at 1.66 and 1.68 Å (134° apart) and 4 K (2 at 2.98 and 2 at 3.33 Å). O2 has 2 Si at 1.61 and 1.79 Å (140° apart) and 2 K at 2.77 and 3.02 Å. The shortest Si–Si distance is 3.07 Å, K–Si 3.44 Å and K–K 3.70 Å.", "Formation energy: −2.616 eV per atom, from bcc K (space group Im-3m), Si (space group Fd-3m) and O₂ molecules.", "Magnetism: no moments survive from a start with parallel spins.", "Band gap (revPBE+D3): 4.96 eV, indirect, from M to Γ. The least direct gap is 5.26 eV, at Γ."]}, "run_times": {"this_calculation": ["The learned potential PET-MAD, first guess at the structure, which DFT may not use (30 atoms): 11 s on 4 vCPUs (AMD EPYC).", "revPBE+D3 single point, 2 runs (30 atoms): 13 s (144 k-points) and 15 s (48 k-points, spin-polarised) on 4 vCPUs (AMD EPYC).", "revPBE+D3 relaxation (30 atoms, 48 k-points, 6 steps): 9 s on 16 vCPUs (Intel Xeon).", "revPBE+D3 single point with band energies (30 atoms, 48 k-points, bands at 59 k-points): 8 s on 16 vCPUs (AMD EPYC).", "revPBE+D3 single point with band energies (30 atoms, 48 k-points, bands at 24 k-points): 10 s on 4 vCPUs (AMD EPYC).", "s-dftd3, D3 dispersion energies at several volumes (30 atoms): 1 s on 4 vCPUs (Intel Xeon).", "Together these used 7.9 vCPU-minutes."]}}